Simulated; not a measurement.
{"formula": "Hf3Cu4Si2", "space_group": "P-62m", "property": "surface energy and work function", "of": {"face": "(1 0 -1 0)", "terminations": ["half a plane of Cu, with Si at 0.47 Å beneath it as cut", "half a plane of Cu, with HfCu2 at 1.34 Å beneath it as cut"]}, "method": {"name": "r²SCAN on a slab", "program": "dft", "known_error": "In our r²SCAN tests, work functions were 0.2 eV too low on average and up to 0.7 (37 faces of 16 crystals), and five elements' mean surface energies within 21% of measurement; compounds' are untested."}, "notes": ["The surface stress is rough: in our test on one face of a metal, it went from 0.8 to 1.9 N/m with the mesh and the thickness.", "The cut leaves half of one plane on each side, and a face that ends in a whole plane can have very different values.", "The cut breaks 24.2 Hf–Cu (2.59 to 3.00 Å), 8.1 Cu–Cu (2.51 to 2.68 Å), 8.1 Cu–Si (2.41 Å), 8.1 Hf–Hf (3.27 Å) and 8.1 Hf–Si (2.74 Å) bonds per nm², for the two new faces together.", "The slab's two sides differ, so its energy and stress are their means, and any pair of numbers is in the order of the terminations.", "The slab is bare and stoichiometric. A learned potential (PET-OMat) chose its cut and starting positions, from which r²SCAN relaxed it, with its middle held. A reconstruction may have been missed, and no other thickness was tried.", "The values leave out spin–orbit coupling."], "values": {"mean_surface_energy_J_per_m2": 2.3, "work_function_eV": [4.31, 4.27], "mean_tensile_surface_stress_averaged_over_directions_N_per_m": 1.8, "outer_atoms_move_out_from_slab_middle_A": [{"Cu": -0.2}, {"Cu": -0.27}]}, "structure": {"cell": {"a": 6.264, "c": 3.958}, "sites": [["Hf", "3f", 0.4129, 0, 0], ["Cu", "1a", 0, 0, 0], ["Cu", "3g", 0.7533, 0, 0.5], ["Si", "2d", "1/3", "2/3", 0.5]], "relaxed_in": "r²SCAN", "starting_structure": "a calculated one from the Materials Project", "slab": {"atoms": 54, "thickness_A": 16.3, "surface_cell": {"a": 3.96, "b": 12.53, "gamma": 90.0}}}, "ground_state": {"method": "r²SCAN", "program": "dft", "energy_above_hull_meV_per_atom": 0, "magnetic_order": "none"}, "notes_on_the_results": {"notes": ["Another cut of this face gives 2.28 J/m², as the mean of its two sides."]}, "run_times": {"this_property": ["The learned potential PET-OMat, first guess at the structure, which DFT may not use (9 atoms): 10 s on 4 vCPUs (AMD EPYC).", "The learned potential PET-OMat, screening and relaxations of candidate slabs, 3 runs (at most 112 atoms): from 21 s (1 face) to 3.0 min (11 faces) on 16 vCPUs (AMD EPYC), summing to 4.3 min.", "r²SCAN relaxation in a fixed cell, 3 runs (cell with vacuum): from 26 s (27 atoms, 36 k-points, 5 steps) to 2.7 min (54 atoms, 30 k-points, 6 steps) on 16 vCPUs, summing to 5.5 min.", "r²SCAN relaxation in a fixed cell (27 atoms, 60 k-points, cell with vacuum, 4 steps): 8.7 min on 4 vCPUs (AMD EPYC 7R43).", "r²SCAN single point, 4 runs: from 23 s (27 atoms, 81 k-points, cell with vacuum) to 3.0 min (54 atoms, 70 k-points, cell with vacuum) on 16 vCPUs, summing to 6.8 min.", "r²SCAN single point, 3 runs (9 atoms): from 33 s (1,377 k-points) to 2.6 min (1,512 k-points) on 4 vCPUs, summing to 4.8 min.", "r²SCAN single point (27 atoms, 126 k-points, cell with vacuum): 5 s on one H100 GPU.", "Together these used 5.3 vCPU-hours and 5 s of an H100.", "These runs were for 4 cuts of its faces together."]}}